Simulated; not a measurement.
{"formula": "Mg2Ir2In", "space_group": "P4/mbm", "property": "Mössbauer parameters", "of": {"nucleus": "193Ir"}, "method": {"name": "r²SCAN", "program": "dft", "known_error": "These runs use's own PAW data, which differ from the ground state's."}, "notes": ["Spin–orbit coupling is left out, which can move the gradients at and beside Ir and In. In our tests it moved some heavy elements' by next to nothing, and Bi's in Bi₂Se₃ by over half."], "values": {"sites": {"Ir": {"isomer_shift_mm_per_s": 0.26, "quadrupole_splitting_mm_per_s": 1.48, "Vzz_1e21_V_per_m2": 9.58, "asymmetry": 0.02, "Vzz_axis": "at right angles to c (towards a neighbouring Ir)"}}}, "structure": {"cell": {"a": 6.671, "c": 4.111}, "sites": [["Mg", "4g", 0.1625, 0.6625, 0], ["Ir", "4h", 0.3679, 0.8679, 0.5], ["In", "2b", 0, 0, 0.5]], "relaxed_in": "r²SCAN", "starting_structure": "a calculated one from the Alexandria database"}, "ground_state": {"method": "r²SCAN", "program": "dft", "energy_above_hull_meV_per_atom": 79, "magnetic_order": "none"}, "notes_on_the_results": {"notes": ["The parameters are for atoms at rest. Velocities are for the γ ray of 73 keV. The splitting has the sign of eQVzz, for the ground level's tabulated quadrupole moment Q of +751 mb (Stone, IAEA, INDC(NDS)-0833, 2021).", "By Löwdin's projections in the DFT code, Ir's d orbitals hold 8.44 electrons, and dxy + dx²−y² − (dxz + dyz)/2 − dz² is +0.26, with z along the axis of Vzz. These counts move charge from anions to cations, so they compare only between sites with like neighbours, and to about 0.03 electron. A positive imbalance makes Vzz more positive, but uneven p orbitals, which aren't counted, often outweigh it.", "The isomer shift is against Ir metal, from the density at the nucleus by a straight line that is fitted to the measured shifts of 7 sites. So few sites make the known error itself unsure, and five of them are complex ions, which we calculated in salts of our own choice.", "The remaining notes are on the crystal's structure and ground state.", "Spin–orbit coupling takes the ground state's density of states at the Fermi level from 0.18 to 0.22 per eV per atom."]}, "run_times": {"this_property": ["r²SCAN single point with electric field gradients (10 atoms, 2,106 k-points): 94 s on 4 vCPUs (Intel Xeon).", "r²SCAN single point with electric field gradients on a coarser k-mesh as a check (10 atoms, 980 k-points): 57 s on 4 vCPUs (Intel Xeon).", "r²SCAN single point (10 atoms, 504 k-points): 38 s on 4 vCPUs (Intel Xeon).", "Together these used 13 vCPU-minutes."]}}